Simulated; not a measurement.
{"formula": "Y2Fe5Ni3B2", "space_group": "P6mm", "property": "magnetocrystalline anisotropy and orbital moments", "method": {"name": "r²SCAN with spin–orbit coupling, in the projected form, by second variation, summed by tetrahedra, without the spins' canting", "program": "dft", "known_error": "On 20 ferromagnetic metals in our tests, given their measured structures and orders, it had the measured easy direction for 16 and the anisotropy constant within a factor of two for 10, but another order can reverse its sign. r²SCAN has no unique form for spins that can tilt. On 60 random magnets with small cells, in the DFT code but with smearing, older PAW data and coarser k-meshes, the spin–orbit part in its multicollinear form, which we trust less, differed from the projected form's by a median of 21%, and had the other sign for 6."}, "notes": ["In the calculated order, spins are parallel out to 2.54 Å, and opposed in all of the Fe2–Ni pairs at 2.92 Å and in none of the Fe1–Fe1 pairs at 2.94 Å. An element's sites are numbered as they come in the structure. The real crystal's pattern can be another.", "The anisotropy is for 0 K, and includes the dipolar energy. We haven't tested the orbital moments against measurements.", "The remaining notes are on the crystal's structure and ground state.", "r²SCAN puts the magnetic metals Cr, Fe and Co too low in energy beside many of their compounds, so one that has been made can seem unstable, most of all where that element is among its competing phases.", "r²SCAN can give a metal moments that are too large, or that the real one lacks, and can choose the wrong order."], "structure": {"cell": {"a": 5.084, "c": 6.912}, "sites": [["Y", "1a", 0, 0, 0], ["Y", "1a", 0, 0, 0.4998], ["Fe", "2b", "1/3", "2/3", 0.0183], ["Fe", "3c", 0.5, 0, 0.7275], ["Ni", "3c", 0.5, 0, 0.3056], ["B", "2b", "1/3", "2/3", 0.5125]], "relaxed_in": "r²SCAN", "starting_structure": "a calculated one, made by putting other elements into a structure from the Materials Project or the Crystallography Open Database and relaxing it with the learned potential PET-OMat"}, "values": {"anisotropy_constant_MJ_per_m3": -1.56, "anisotropy_energy_meV_per_magnetic_atom": -0.19, "easy_plane_at_right_angles_to": "c", "direction_is_clear_of_the_k_point_error": true, "orbital_moments_μB": {"spins along c": {"Y1": -0.004, "Y2": 0.007, "Fe1": 0.042, "Fe2": 0.045, "Ni": 0.026}, "spins along a": {"Y1": -0.005, "Y2": 0.0, "Fe1": 0.05, "Fe2": 0.039, "Ni": 0.025}}}, "ground_state": {"method": "r²SCAN", "program": "dft", "energy_above_hull_meV_per_atom": 21, "magnetic_order": "antiferromagnetic"}, "notes_on_the_results": {"notes": ["Spin–orbit coupling is added to the collinear state by second variation. In r²SCAN the spin moments within atomic spheres are Y1 ±0.25, Y2 ±0.08, Fe1 ±2.93, Fe2 ±2.32, Ni ±0.52, B ±0.11 μB. The magnetic atoms are taken to be those of Fe1, Fe2 and Ni.", "The spins lie in the plane at right angles to c. Along c they cost 0.189 meV per magnetic atom more, so K = −1.56 MJ/m³, to within about 0.01 from the k-points and how they are summed.", "In meV per magnetic atom, the energy along a less that along c is made of −0.144 from spin–orbit coupling in second variation with smearing, +0.001 from removing the smearing and −0.046 from the dipolar fields between the atoms (without a sample's shape). Half the change in each element's spin–orbit energy is Y −0.019, Fe −0.099, Ni −0.024, B +0.000. That splits what two elements cause together equally between them, and would add up to the first part if second order were exact.", "Orbital moments are means over a site's atoms, projected on orthogonalised (Löwdin) atomic orbitals, in second variation, and positive where parallel to the atom's spin.", "The dipolar part is summed over the spin density of the run without spin–orbit coupling. It leaves out each atom's field on itself, taking an atom to be all the points that lie nearest to it. With touching spheres as the atoms, it would be −0.045 meV per magnetic atom, in place of −0.046.", "In its projected form, r²SCAN sees the spin density only along the direction that is being tested, so a tilt of the spins away from that direction has no exchange field. Symmetry lets the spins cant when they lie along some of these directions. The projected form leaves out the energy of that canting, which can exceed the whole anisotropy, and reverse its sign.", "The finest k-mesh has 1,536 points. The directions' energies are summed on it by tetrahedra, which have no smearing but converge more slowly with the k-mesh. The density, the spin and orbital moments and the elements' shares have a Gaussian smearing of 0.1 eV. The PAW data and the cutoff, of 561 eV, are the defaults of the DFT code."]}, "run_times": {"this_property": ["r²SCAN single point (24 atoms, 192 k-points, spin-polarised): 38 s on 8 vCPUs (Intel Xeon).", "NumPy and SciPy, dipolar sum over the spin density: 10 s on 8 vCPUs (Intel Xeon).", "r²SCAN single point with force-theorem magnetic anisotropy, continued from the converged state (24 atoms, 192 k-points, 1,536-point k-mesh for the non-self-consistent bands, spin-polarised): 10 min on 8 vCPUs (Intel Xeon).", "Together these used 87 vCPU-minutes."]}}